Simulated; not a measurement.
{"formula": "Y4RuZn3", "space_group": "P4/mmm", "property": "plasma frequency and Fermi velocity", "method": {"name": "r²SCAN", "program": "The DFT code and BoltzTraP2 26.3.1", "known_error": "In our tests on 28 metals, its plasma frequencies missed the measured ones by 13% in the median and were mostly too high, most of all in the magnets Fe and FeSn, at 1.7 and 2.6 times the measured."}, "notes": ["BoltzTraP2 interpolated the bands from 784 irreducible k-points. The sums over the Fermi surface are at 300 K, without spin–orbit coupling. The plasma frequency is Drude's, unscreened. All electrons are taken to have one mean free path λ, which isn't calculated. Correlations that make electrons heavier are left out."], "values": {"plasma_frequency_eV": 3.99, "rms_fermi_velocity_1e5_m_per_s": 4.31, "resistivity_times_mean_free_path_1e-16_ohm_m2": 14.0, "lowest_plasma_frequency_eV": 3.54, "highest_plasma_frequency_eV": 4.2, "resistivity_times_mean_free_path_along_best_axis_1e-16_ohm_m2": 12.8, "resistivity_times_mean_free_path_along_worst_axis_1e-16_ohm_m2": 17.1}, "structure": {"cell": {"a": 3.511, "c": 14.205}, "sites": [["Y", "2g", 0, 0, 0.1142], ["Y", "2g", 0, 0, 0.3722], ["Ru", "1c", 0.5, 0.5, 0], ["Zn", "1d", 0.5, 0.5, 0.5], ["Zn", "2h", 0.5, 0.5, 0.2465]], "relaxed_in": "r²SCAN", "starting_structure": "a calculated one from the Alexandria database"}, "ground_state": {"method": "r²SCAN", "program": "dft", "energy_above_hull_meV_per_atom": 11, "magnetic_order": "none"}, "notes_on_the_results": {"notes": ["The plasma frequency is 4.20 eV in the ab plane and 3.54 along c, with a root mean square of 3.99. On their own k-mesh, these sums have 0.72 states per eV and atom at the Fermi level.", "The resistivity times λ is 12.8 × 10⁻¹⁶ Ω m² in the ab plane and 17.1 along c, with a harmonic mean of 14.0."]}, "run_times": {"this_property": ["r²SCAN single point with band energies, 2 runs (8 atoms, 256 k-points): 35 s (bands at 57 k-points) and 36 s (bands at 128 k-points) on 4 vCPUs (Intel Xeon).", "r²SCAN single point with band energies, 5 runs (8 atoms, 256 k-points): from 8 s (bands at 308 k-points) to 16 s (bands at 784 k-points) on 16 vCPUs (AMD EPYC), summing to 56 s.", "BoltzTraP2, band interpolation and Boltzmann transport, 4 runs (8 atoms, 6 bands): from 4 s (128 irreducible k-points) to 8 s (784 irreducible k-points) on 4 vCPUs (AMD EPYC), summing to 22 s.", "Together these used 21 vCPU-minutes."]}}